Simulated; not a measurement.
{"material": "amorphous Hf₄₈Si₃₅Al₁₇ oxide", "family": "amorphous high-κ oxides", "design": {"base": "Hf", "second": "Al", "second_percent": 17, "third": "Si", "third_percent": 35, "fourth": null, "fourth_percent": 0, "nitrogen": 0}, "nominal_atomic_percent": {"Al": 5.83, "Hf": 16.47, "O": 65.69, "Si": 12.01}, "method": "The learned potential PET-MAD-S 1.6 cooled 6 melts of about 100 atoms (starting temperature 4000 to 4400 K) at 88 to 98 K/ps, with its pressure corrected to DFT's, to 45% of their starting temperature, and then to 300 K in a few ps. r²SCAN+rVV10 then relaxed each glass's atoms and volume at 0 K. Springs kept the hot anions from pairing. So fast a quench leaves more disorder than a real glass has, and the composition may really crystallise or unmix. VASP then calculated the cells in r²SCAN+rVV10 at one k-point, without spin. A cell counts as relaxed if no force is over 0.15 eV/Å. A learned potential proposes how the ions follow a strain or a field, and directions in which it slides are pinned. That can leave one cell's modulus a fifth too high. The moduli are Voigt's averages, an upper bound. Neighbours are counted within 1.32 times the cation's usual distance to its three nearest anions, and their means are over the cations. The mean bond length averages each kind of bond's median. The formation energy is from the elements' crystals and molecules, whose runs had their own cutoff and k-meshes, with no correction. The electrons' responses are plain r²SCAN's. The spectrum is of independent electrons on a finer mesh, with the empty bands raised by HSE06's shift. Tauc's line is fitted where α is 30,000 to 200,000 per cm, and no gap is given where it ends well below the cells' lowest transitions. The index is at 633 nm, from ε∞ in a finite field, with that spectrum's dispersion.", "check_against_measurements": {"summary": "Against measurements on dense films and bulk glasses of oxides and oxynitrides, this method's mean error, and its root-mean-square error in a change, were: density 1% low and 5% (45 cases); Young's modulus 18% low and 21% (29 cases); index 1% high and 3% (34 cases); dielectric constant κ 3% low and 37% (76 cases); Tauc gap 13% low and 23% (31 cases, and 1 with no value). Over amorphous materials of all sorts, they were 1% high and 2% for 50 bond lengths, and 1% high and 13% for 53 coordination numbers. No formation energy or thermal conductivity was compared.", "properties": {"density": {"bar": "met", "least_change_taken_as_resolved": "12%"}, "Young's modulus": {"bar": "missed, with an error in a change of 21% (23% among films), against a bar of 11% and 64% for predicting no change", "least_change_taken_as_resolved": "26%"}, "refractive index": {"bar": "missed, with an error in a change of 4.1% among films, against a bar of 3.5% and 19% for predicting no change", "least_change_taken_as_resolved": "7%"}, "dielectric constant κ": {"bar": "missed, with an error in a change of 37% (45% among films), against a bar of 15% and 90% for predicting no change", "least_change_taken_as_resolved": "57%"}, "Tauc gap": {"bar": "missed, with an error in a change of 23%, against a bar of 9% and 39% for predicting no change", "least_change_taken_as_resolved": "26%"}, "mean bond length": {"bar": "missed, with an error in a change of 2.7% among films, against a bar of 2% and 22% for predicting no change", "least_change_taken_as_resolved": "4%"}, "mean coordination number": {"bar": "missed, with an error in a change of 13% (15% among films), against a bar of 10% and 69% for predicting no change", "least_change_taken_as_resolved": "17%"}}}, "density_g_per_cm3": {"mean": 5.942, "standard_error": 0.111, "cells": 6}, "youngs_modulus_gpa": {"mean": 113.139, "standard_error": 5.804, "cells": 6}, "refractive_index": {"mean": 1.813, "standard_error": 0.022, "cells": 4}, "static_dielectric_constant": {"mean": 10.736, "standard_error": 0.761, "cells": 4}, "tauc_gap_ev": {"mean": 5.853, "standard_error": 0.07, "cells": 4}, "mean_coordination": {"mean": 5.198, "standard_error": 0.06, "cells": 6}, "mean_bond_length_angstrom": {"mean": 1.937, "standard_error": 0.005, "cells": 6}, "formation_energy_ev_per_atom": {"mean": -3.345, "standard_error": 0.006, "cells": 6}, "reuss_lower_bound_on_youngs_modulus_gpa": 91.395, "neighbours": {"Al": {"O": {"number": 4.389, "median_distance_angstrom": 1.793}}, "Hf": {"O": {"number": 6.333, "median_distance_angstrom": 2.116}}, "O": {"Al": {"number": 0.399, "median_distance_angstrom": 1.793}, "Hf": {"number": 1.583, "median_distance_angstrom": 2.116}, "Si": {"number": 0.735, "median_distance_angstrom": 1.629}}, "Si": {"O": {"number": 4.042, "median_distance_angstrom": 1.629}}}, "spectrum": {"note": "Near and below the gap it includes the defect states that so fast a quench leaves.", "photon_energy_ev": [4.9, 5.4, 5.9, 6.4, 6.9, 7.4, 7.9, 8.4, 8.9], "epsilon_2": [0.0, 0.004, 0.036, 0.269, 0.856, 1.8, 2.689, 3.035, 3.222]}, "notes_on_the_results": {"remarks": ["HSE06's highest filled and lowest empty levels at Γ, which may be a defect's, lie 5.29, 5.73, 5.33, 5.82 eV apart in the cells. It puts the six levels on each side of the gap 1.14 eV further apart, on average, than r²SCAN does.", "Tauc's line is fitted to the cells' mean r²SCAN spectrum of independent electrons, raised by that much, where α is 30,000 to 200,000 cm⁻¹. α first reaches 10,000 cm⁻¹ at 6.05 eV and 100,000 cm⁻¹ at 6.75 eV.", "The cells' own indices are 1.785, 1.771, 1.868, 1.828, and those cells' mean density is 5.891 g/cm³."]}, "run_times": ["melt and quench on the learned potential PET-MAD-S 1.6 (with VASP's single points, to correct its pressure), 6 runs (99 to 102 atoms): 3,233 to 9,549 s each on 4 vCPUs (AMD EPYC, Intel Xeon).", "r²SCAN+rVV10 relaxation in VASP, 6 runs (99 to 102 atoms): 239 to 411 s each on 16 vCPUs (AMD EPYC, Intel Xeon).", "r²SCAN response to a field in VASP, 4 runs (99 to 102 atoms): 701 to 1,880 s each on 16 vCPUs (AMD EPYC, Intel Xeon).", "r²SCAN+rVV10 force constants in VASP, 4 runs (99 to 102 atoms): 400 to 926 s each on 16 vCPUs (AMD EPYC).", "r²SCAN+rVV10 elastic constants in VASP, 6 runs (99 to 102 atoms): 681 to 2,425 s each on 16 vCPUs (AMD EPYC, Intel Xeon).", "HSE06 levels in VASP, 4 runs (99 to 102 atoms): 122 to 245 s each on 16 vCPUs (AMD EPYC, Intel Xeon).", "r²SCAN optical spectrum in VASP, 4 runs (99 to 102 atoms): 461 to 702 s each on 16 vCPUs (AMD EPYC, Intel Xeon)."]}